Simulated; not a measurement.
{"conductor": "Mo (bcc)", "grain_boundary": "asymmetric 52.2° boundary (3 -4 0)/(2 -11 10) (Σ75)", "guest": "O", "series": ["One O atom in each repeat of the asymmetric 52.2° boundary (3 -4 0)/(2 -11 10) (Σ75) of Mo (bcc)"], "method_of_the_energies": "Plane-wave PAW DFT in our DFT code, at 0 K, without vibrations or spin–orbit coupling. The periodic cell has 296 atoms, and two boundaries about 16 Å apart, which an inversion makes alike. r²SCAN relaxed its atoms (to 0.015 eV/Å, on a coarser mesh, and without the program's test for saddles) and its third vector. The energies are single points on a mesh of 14 k-points in the whole zone, in a single layer along the normal, with a Gaussian smearing of 0.15 eV extrapolated to none, and with the search for lower electronic states on. Those in PBEsol and RPBE are on r²SCAN's structures, scaled evenly to each method's own bulk volume. The plane waves fade out smoothly around 540 eV in r²SCAN, 510 eV in PBEsol and 510 eV in RPBE. The segregation energy is the cost of moving the guest to the boundary from the perfect crystal, so a negative one favours the boundary. In the perfect crystal the guest has the lowest of 3 forms that r²SCAN relaxed, in holes that a learned potential proposed or in an atom's place. That cell is fixed, and has 144 sites and 64 k-points. Any of the host's atoms that are gained or lost count at the bulk's energy. The clean boundary has the same cutoffs and k-points.", "method_of_the_resistance": "Landauer transmission at zero bias between two semi-infinite perfect crystals, from plane-wave PAW DFT in our DFT code, in r²SCAN, PBEsol and LAK (the meta-GGA of Lebeda, Aschebrock and Kümmel), all on one structure. The junction's potential comes from a slab of 437 atoms, with about 15 Å or more of each crystal, k-points that span 38 Å or more, a Gaussian smearing of 0.1 eV and no search for lower electronic states. Each crystal's potential comes from a bulk run of its own. The plane waves fade out smoothly around 540 eV in r²SCAN, 510 eV in PBEsol and 570 eV in LAK. The conductance per area, G, is averaged over the electrons' energies at 300 K, with the atoms at rest, and is summed over 32 inequivalent k-points in r²SCAN, on a fixed mesh of 10×6. With G₁ and G₂ the perfect crystals' ballistic conductances, the specific resistance is 1/G − (1/G₁ + 1/G₂)/2, a formula that takes the arriving electrons' directions to be randomised. 1 fΩ m² is 10⁻¹⁵ Ω m². The junction is one boundary of the periodic cell, cut midway to the next on each side, and not relaxed again. The program's second, refined self-consistent run was left out.", "structure_found_by": "The clean boundary is the lowest that r²SCAN relaxed after a search on learned potentials. The learned potential PET-MAD relaxed one O atom in each of 250 of the boundary's holes, which gave 142 unlike sites that lie within 4 Å of its plane and beside a disturbed atom. This series takes that potential's three lowest, and others spread evenly over its ranks. This one was number 27 from the lowest, and r²SCAN relaxed it, with no annealing. The guests repeat with the cell.", "tests": "For three lone O and C atoms at such boundaries in Ru and Cu, finer meshes at the boundary changed the segregation energy by at most 0.025 eV (2.5%). A finer sum over k-points, with 15 Å of each crystal in place of 11, changed the added resistance by at most 3% of itself. Thicker grains weren't tested with a guest. Without one, grains about 1.7 times as thick changed the resistance by 7% in MoSi2, by 4% in Cu and by under 2% in seven other conductors. On 15 ordered grain boundaries in 11 conductors, 25 Å of each crystal in the slab changed the resistance by at most 0.5%. As a second code, SIESTA with TBtrans repeated 21 of our smaller general boundaries and faults in PBEsol, on the same structures and by the same formula. Of those, 9 had guests, and all were drawn at random. Our DFT code's whole resistance differed from SIESTA's by a median 0.9%, and by at most 19%.", "lab_check": "We found no usable measurement of what a known amount of an impurity adds to a boundary's resistance. On elemental metals' clean boundaries this method missed its lab check, as in earlier studies, since real polycrystals resisted up to several times as much. These energies haven't been compared with measurements.", "geometry": {"chosen": "At random, from the boundaries with unlike planes on the two sides that fit a small periodic cell, are turned by over 15° and lie over 10° from a symmetric one, leaving out those near Σ3 to Σ11. It stands for a general boundary, but isn't a draw from a real film's.", "lower grain": {"plane": "(3 -4 0)", "along_x": "[0 0 -1]"}, "upper grain": {"plane": "(2 -11 10)", "along_x": "[-1 -2 -2]"}, "disorientation_deg": 52.2, "that_smallest_equivalent_rotation's_axis_from_the_boundary's_normal_deg": 90, "sigma": 75, "largest_strain_of_either_grain_in_the_plane_percent": 0.0, "r²SCAN_lattice_constants_A": [3.151, 3.151, 3.151]}, "doubts": ["Some of these results are doubtful; see the notes after them."], "guests_per_nm2": 0.67, "segregation_energy_eV": {"r²SCAN": -2.54, "PBEsol": -2.52, "RPBE": -2.38}, "resistance": {"r²SCAN": {"specific_resistance_fOhm_m2": 1.01, "conductance_per_fOhm_m2": 0.5392, "perfect_crystal's_ballistic_conductance_per_fOhm_m2": {"lower grain": 1.19, "upper grain": 1.17}, "percent_of_channels_reflected": {"lower grain": 54.6, "upper grain": 53.9}, "percent_that_must_reflect_for_want_of_a_channel_at_the_same_wavevector_of_this_cell": {"lower grain": 6.0, "upper grain": 4.0}, "change_in_the_resistance_on_every_other_k_point_percent": 0.2}, "PBEsol": {"specific_resistance_fOhm_m2": 0.959, "conductance_per_fOhm_m2": 0.5614, "perfect_crystal's_ballistic_conductance_per_fOhm_m2": {"lower grain": 1.22, "upper grain": 1.21}, "percent_of_channels_reflected": {"lower grain": 54.2, "upper grain": 53.5}, "percent_that_must_reflect_for_want_of_a_channel_at_the_same_wavevector_of_this_cell": {"lower grain": 5.0, "upper grain": 4.0}, "change_in_the_resistance_on_every_other_k_point_percent": 0.4}, "LAK": {"specific_resistance_fOhm_m2": 1.07, "conductance_per_fOhm_m2": 0.5136, "perfect_crystal's_ballistic_conductance_per_fOhm_m2": {"lower grain": 1.15, "upper grain": 1.13}, "percent_of_channels_reflected": {"lower grain": 55.2, "upper grain": 54.4}, "percent_that_must_reflect_for_want_of_a_channel_at_the_same_wavevector_of_this_cell": {"lower grain": 6.0, "upper grain": 4.0}, "change_in_the_resistance_on_every_other_k_point_percent": 0.4}}, "its_range_across_methods_as_percent_of_their_mean": 10.7, "resistivity_that_one_such_boundary_across_a_line_every_10_nm_would_add_uOhm_cm": {"r²SCAN": 10.1, "PBEsol": 9.59, "LAK": 10.7}, "the_clean_boundary": {"r²SCAN_energy_J_m2": 2.03, "specific_resistance_fOhm_m2": {"r²SCAN": 0.945, "PBEsol": 0.906, "LAK": 0.999}}, "added_resistance": {"fOhm_m2": {"r²SCAN": 0.061, "PBEsol": 0.053, "LAK": 0.068}, "as_percent_of_the_clean": {"r²SCAN": 6.4, "PBEsol": 5.8, "LAK": 6.8}, "agreement": "Every method has the resistance rise.", "fOhm_m2_on_every_other_k_point": {"r²SCAN": 0.066, "PBEsol": 0.057, "LAK": 0.075}}, "the_boundary": {"about": "In r²SCAN, against the perfect crystal with as many atoms. An atom is disturbed if its dozen or so nearest neighbours lie, as a root mean square, over 0.27 Å from their places on either side. Those counts, the distances and the holes are of the host's atoms alone. A guest's neighbours reach to 1.25 times its shortest bond to another element, allowing for the atoms' sizes.", "guests": [{"height_over_the_boundary's_plane_A": 0.1, "neighbours_A": [["Mo", 2.06], ["Mo", 2.07], ["Mo", 2.12], ["Mo", 2.16], ["Mo", 2.16]], "Voronoi_volume_A3": 12.1, "Bader_charge_e": -1.24}], "the_guest_in_the_bulk": {"sort": "an added atom", "neighbours_A": [["Mo", 1.94], ["Mo", 1.94], ["Mo", 2.12], ["Mo", 2.2], ["Mo", 2.28], ["Mo", 2.42]], "Voronoi_volume_A3": 9.8, "Bader_charge_e": -1.28}, "farthest_that_a_host_atom_moved_A": 0.61, "with_the_guests": {"repeat's_area_A2": 148.9, "excess_volume_A3_per_A2": 0.26, "disturbed_atoms_per_nm2": 31.6, "thickness_of_their_layer_A": 5.3, "change_in_pairs_within_3.8_A_per_nm2": {"Mo–Mo": -9.4}, "shortest_distances_A": {"Mo–Mo": {"here": 2.43, "in_the_bulk": 2.73}}, "roomiest_hole's_distance_to_its_atoms_A": {"here": 2.3, "in_the_bulk": 1.76}}, "clean": {"repeat's_area_A2": 148.9, "excess_volume_A3_per_A2": 0.23, "disturbed_atoms_per_nm2": 31.6, "thickness_of_their_layer_A": 5.2, "change_in_pairs_within_3.8_A_per_nm2": {"Mo–Mo": -7.4}, "shortest_distances_A": {"Mo–Mo": {"here": 2.39, "in_the_bulk": 2.73}}, "roomiest_hole's_distance_to_its_atoms_A": {"here": 2.23, "in_the_bulk": 1.76}}}, "structure": {"repeat_in_the_plane_A": [[9.4523, 0.0, 0.0], [-3.1508, 15.7539, 0.0]], "lower_crystal": {"fills_the_heights_below_A": -0.158, "vectors_A": [[-3.1508, 0.0, 0.0], [0.0, -15.7539, 0.0], [1.5754, -2.2055, 0.3151]], "atoms_A": [["Mo", 4.726, 7.877, 0.0]]}, "atoms_between_A": [["Mo", 1.576, 7.874, -0.005], ["Mo", -1.575, 7.877, 0.0], ["Mo", 4.725, 7.88, 0.005], ["Mo", 0.027, 5.666, 0.305], ["Mo", 3.177, 5.666, 0.31], ["Mo", 6.329, 5.663, 0.311], ["Mo", 1.61, 3.46, 0.617], ["Mo", 4.759, 3.457, 0.621], ["Mo", 7.912, 3.457, 0.622], ["Mo", 3.166, 1.248, 0.936], ["Mo", 6.317, 1.249, 0.939], ["Mo", 0.017, 1.247, 0.945], ["Mo", 1.557, 14.81, 1.272], ["Mo", 4.709, 14.808, 1.274], ["Mo", -1.592, 14.81, 1.28], ["Mo", -0.041, 12.627, 1.58], ["Mo", 6.26, 12.628, 1.59], ["Mo", 3.112, 12.62, 1.592], ["Mo", -1.618, 10.411, 1.882], ["Mo", 1.54, 10.414, 1.893], ["Mo", 4.681, 10.411, 1.9], ["Mo", -0.006, 8.184, 2.195], ["Mo", 3.138, 8.18, 2.198], ["Mo", 6.29, 8.175, 2.2], ["Mo", 1.608, 5.977, 2.517], ["Mo", 4.76, 5.975, 2.529], ["Mo", 7.906, 5.971, 2.532], ["Mo", 3.211, 3.788, 2.809], ["Mo", 0.056, 3.795, 2.813], ["Mo", 6.36, 3.794, 2.821], ["Mo", 7.916, 1.559, 3.115], ["Mo", 1.62, 1.563, 3.117], ["Mo", 4.766, 1.555, 3.126], ["Mo", 3.121, 15.108, 3.511], ["Mo", -0.042, 15.109, 3.519], ["Mo", 6.279, 15.097, 3.533], ["Mo", 1.507, 12.963, 3.802], ["Mo", -1.653, 12.945, 3.81], ["Mo", 4.654, 12.947, 3.829], ["Mo", -0.084, 10.763, 4.042], ["Mo", 6.212, 10.759, 4.064], ["Mo", 3.065, 10.741, 4.085], ["Mo", -1.607, 8.484, 4.324], ["Mo", 1.564, 8.483, 4.37], ["Mo", 4.674, 8.484, 4.37], ["Mo", 3.248, 6.253, 4.748], ["Mo", 0.061, 6.273, 4.769], ["Mo", 6.382, 6.243, 4.825], ["Mo", 1.707, 4.092, 5.001], ["Mo", 8.005, 4.105, 5.047], ["Mo", 4.866, 4.105, 5.049], ["Mo", 0.111, 1.876, 5.2], ["Mo", 6.427, 1.879, 5.212], ["Mo", 3.279, 1.893, 5.221], ["Mo", -1.636, 15.395, 5.774], ["Mo", 4.601, 15.404, 5.797], ["Mo", 1.472, 15.377, 5.847], ["Mo", -0.188, 13.223, 6.082], ["Mo", 2.978, 13.299, 6.139], ["Mo", 6.102, 13.28, 6.174], ["Mo", 1.403, 11.107, 6.197], ["Mo", -1.783, 11.052, 6.228], ["Mo", 4.508, 11.082, 6.28], ["Mo", 6.186, 8.789, 6.346], ["Mo", -0.104, 8.873, 6.359], ["Mo", 3.05, 8.733, 6.539], ["Mo", 1.788, 6.468, 6.947], ["Mo", 4.958, 6.597, 7.193], ["Mo", 0.311, 4.25, 7.251], ["Mo", 5.04, 1.921, 7.281], ["Mo", 8.243, 1.95, 7.307], ["Mo", 3.502, 4.386, 7.309], ["Mo", 6.595, 4.196, 7.316], ["Mo", 8.113, 6.369, 7.327], ["Mo", 1.943, 2.18, 7.344], ["O", 1.642, 0.199, 7.858], ["Mo", 7.424, 8.868, 8.45], ["Mo", -0.447, 11.109, 8.485], ["Mo", 4.759, 9.538, 8.497], ["Mo", 0.71, 8.122, 8.518], ["Mo", 2.173, 10.319, 8.543], ["Mo", 1.078, 13.319, 8.545], ["Mo", 6.34, 11.766, 8.578], ["Mo", 3.718, 12.504, 8.599], ["Mo", -1.609, 13.987, 8.644], ["Mo", 5.141, 14.726, 8.711], ["Mo", 2.577, 15.499, 8.828], ["Mo", 3.191, 0.45, 9.194], ["Mo", 0.326, 1.115, 9.312], ["Mo", 7.087, 2.009, 9.508], ["Mo", 4.516, 2.82, 9.538], ["Mo", 1.88, 3.451, 9.632], ["Mo", -0.769, 4.156, 9.637], ["Mo", 6.098, 5.026, 9.731], ["Mo", 3.504, 5.729, 9.79], ["Mo", 0.934, 6.248, 10.081], ["Mo", 7.813, 7.06, 10.224], ["Mo", 5.204, 7.827, 10.302], ["Mo", 2.651, 8.602, 10.5], ["Mo", -0.018, 9.369, 10.632], ["Mo", 6.826, 10.087, 10.675], ["Mo", 4.207, 10.818, 10.74], ["Mo", 1.568, 11.573, 10.789], ["Mo", -1.059, 12.302, 10.838], ["Mo", 5.754, 13.022, 10.904], ["Mo", 3.119, 13.76, 10.979], ["Mo", 0.489, 14.475, 11.084], ["Mo", -2.178, 15.173, 11.218], ["Mo", 7.773, 0.155, 11.346], ["Mo", 5.157, 0.902, 11.491], ["Mo", 2.511, 1.623, 11.557], ["Mo", -0.139, 2.356, 11.7], ["Mo", 6.685, 3.129, 11.818], ["Mo", 4.066, 3.867, 11.885], ["Mo", 1.448, 4.563, 12.006], ["Mo", 8.274, 5.301, 12.13], ["Mo", 5.663, 6.054, 12.238], ["Mo", 3.06, 6.774, 12.338], ["Mo", 0.455, 7.521, 12.492], ["Mo", 7.29, 8.265, 12.603], ["Mo", 4.697, 9.017, 12.724], ["Mo", 2.083, 9.755, 12.818], ["Mo", -0.547, 10.509, 12.92], ["Mo", 6.278, 11.244, 12.995], ["Mo", 3.648, 11.981, 13.078], ["Mo", 1.017, 12.701, 13.171], ["Mo", -1.622, 13.433, 13.258], ["Mo", 5.192, 14.166, 13.356], ["Mo", 2.55, 14.885, 13.458], ["Mo", -0.087, 15.61, 13.564], ["Mo", 0.43, 0.594, 13.675], ["Mo", 7.246, 1.326, 13.795], ["Mo", 4.606, 2.055, 13.889], ["Mo", 1.989, 2.793, 13.995], ["Mo", -0.639, 3.528, 14.106], ["Mo", 6.188, 4.269, 14.216], ["Mo", 3.574, 5.002, 14.326], ["Mo", 0.959, 5.742, 14.439], ["Mo", 7.793, 6.482, 14.551], ["Mo", 5.178, 7.216, 14.66], ["Mo", 2.567, 7.959, 14.775], ["Mo", -0.047, 8.71, 14.891], ["Mo", 6.786, 9.446, 15.0], ["Mo", 4.164, 10.179, 15.101], ["Mo", 1.544, 10.925, 15.205], ["Mo", -1.09, 11.657, 15.302], ["Mo", 5.733, 12.384, 15.399], ["Mo", 3.101, 13.113, 15.5], ["Mo", 0.465, 13.851, 15.6], ["Mo", -2.173, 14.572, 15.701]], "upper_crystal": {"fills_the_heights_above_A": 15.754, "vectors_A": [[-9.4523, 0.0, 0.0], [3.1508, -15.7539, 0.0], [-2.6256, 0.7352, 0.105]], "atoms_A": [["Mo", 0.978, -1.182, 15.701]]}}, "notes_on_the_results": {"doubts": ["The host has changed its form, which the added resistance includes. With the guests taken out again, r²SCAN relaxes it to 0.44 eV a repeat above the clean form, where it has 0.969 fΩ m² against the clean form's 0.945."]}, "run_times": ["relaxations of the guest in the boundary's holes, on the learned potential PET-MAD (296 atoms): 1,130 s on 32 vCPUs (AMD EPYC).", "r²SCAN relaxation of the boundary with its guest, in our DFT code (296 atoms): 33 s on one H200.", "r²SCAN single points of the grains' perfect crystals, in our DFT code, 2 runs (1 atoms): 7 to 11 s each on one H200.", "r²SCAN relaxation of the clean boundary, in our DFT code (294 atoms): 13 s on one H200.", "relaxations of the guest in the perfect crystal's holes, on the learned potential PET-MAD (145 atoms): 72 s on 32 vCPUs (AMD EPYC).", "r²SCAN relaxation of the guest in the perfect crystal, in our DFT code, 3 runs (144 to 145 atoms): 22 to 33 s each on one H200.", "r²SCAN single point of the perfect supercell, in our DFT code, 2 runs (144 atoms): 8 to 79 s each on one H200.", "r²SCAN single point of the guest in the perfect crystal, in our DFT code (145 atoms): 90 s on one H200.", "PBEsol relaxation of the bulk, in our DFT code (1 atoms): 7 s on 16 vCPUs (AMD EPYC).", "PBEsol single point of the guest in the perfect crystal, in our DFT code (145 atoms): 57 s on one H200.", "PBEsol single point of the perfect supercell, in our DFT code (144 atoms): 38 s on one H200.", "RPBE relaxation of the bulk, in our DFT code (1 atoms): 9 s on 16 vCPUs (AMD EPYC).", "RPBE single point of the guest in the perfect crystal, in our DFT code (145 atoms): 58 s on one H200.", "RPBE single point of the perfect supercell, in our DFT code (144 atoms): 38 s on one H200.", "r²SCAN single point of the bicrystal with its guests, in our DFT code (296 atoms): 162 s on one H200.", "PBEsol single point of the bicrystal with its guests, in our DFT code (296 atoms): 86 s on one H200.", "PBEsol single points of the grains' perfect crystals, in our DFT code (1 atoms): 12 s on one H200.", "RPBE single point of the bicrystal with its guests, in our DFT code (296 atoms): 98 s on one H100.", "RPBE single points of the grains' perfect crystals, in our DFT code (1 atoms): 12 s on one H200.", "r²SCAN single point of the bicrystal, in our DFT code (294 atoms): 154 s on one H200.", "PBEsol single point of the bicrystal, in our DFT code (294 atoms): 83 s on one H200.", "RPBE single point of the bicrystal, in our DFT code (294 atoms): 97 s on one H100.", "r²SCAN transmission in our DFT code, 3 runs (436 to 437 atoms): 494 to 521 s each on one H200.", "PBEsol transmission in our DFT code, 2 runs (436 to 437 atoms): 442 to 451 s each on one H200.", "LAK transmission in our DFT code, 2 runs (436 to 437 atoms): 555 to 591 s each on one H200.", "r²SCAN relaxation of the boundary with its guests taken out again, in our DFT code (294 atoms): 29 s on one H200."]}